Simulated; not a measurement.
{"formula": "GaCrF6", "space_group": "R-3", "property": "phonon spectrum", "method": {"name": "harmonic phonons by finite displacements in r²SCAN+U", "program": "The DFT code for the forces and phonopy 4.13 for the interpolation, with our own scripts for the force constants and sums", "known_error": "In our tests of r²SCAN on magnetic insulators, mostly with a U, the highest optical frequency at Γ, without any longitudinal shift, was typically 1% from the measured one and at worst 35% (17 crystals), and the entropy, which lacks the spins' part, up to 22% too low (4)."}, "notes": ["The force constants are from frozen waves at 8 distinct wavevectors, on a superlattice that is at least 14 Å across.", "The LO–TO splitting is from Born charges and ε∞ found by perturbation theory with PBEsol+U, on the crystal as relaxed in PBEsol+U, with a U of 2.8 eV on Cr, so the longitudinal modes and the highest frequency are less sure than the rest.", "The optical frequencies at Γ are without the shift of the longitudinal modes.", "The sums over the modes are given whether or not the crystal survives to each temperature, and leave out anharmonicity, thermal expansion and the spins' part.", "An instability between the calculated wavevectors could be missed, as could a weak one to a uniform strain.", "The Debye temperature is that of a Debye spectrum with the same mean frequency, and can lie far from the usual one, which rests on the sound waves.", "The dispersion's lines are in the reciprocal axes of the conventional cell, and run from Γ up to the wave that doubles the primitive cell. A point with * is interpolated, which is least sure for the lowest branches, and can make a real mode imaginary. At ζ = 0 the longitudinal modes have their shift for that direction.", "Wavevectors q are in the reciprocal axes of the conventional cell.", "The remaining notes are on the crystal's structure and ground state.", "In our tests on five chlorides and bromides, the gap in r²SCAN with a U was up to 1.5 eV too narrow. We have tested no fluoride, whose gap may be several eV too narrow.", "r²SCAN+U can choose the wrong magnetic order, or give one to a crystal that really has none."], "structure": {"cell": {"a": 4.938, "c": 13.195}, "sites": [["Ga", "3a", 0, 0, 0], ["Cr", "3b", 0, 0, 0.5], ["F", "18f", 0.0023, 0.3776, 0.7494]], "relaxed_in": "r²SCAN+U (U = 1 eV on Cr)", "starting_structure": "a calculated one, made by putting other elements into a structure from the Materials Project or the Crystallography Open Database and relaxing it with the learned potential PET-OMat"}, "values": {"has_imaginary_modes": false, "highest_frequency_cm-1": 689, "optical_frequencies_at_gamma_cm-1": [149, 149, 199, 199, 230, 244, 249, 249, 255, 297, 330, 330, 409, 409, 411, 481, 481, 546, 555, 555, 657], "highest_longitudinal_frequency_at_gamma_cm-1": 685, "frequencies_at_zone_boundary_cm-1": {"q = (0, 1/2, 1)": [92, 94, 145, 152, 180, 188, 202, 216, 216, 233, 262, 262, 279, 279, 334, 418, 429, 457, 482, 547, 556, 560, 593, 635], "q = (1/2, 0, 1/2)": [120, 128, 140, 145, 170, 183, 185, 214, 236, 258, 262, 291, 315, 332, 337, 361, 376, 398, 500, 503, 542, 547, 651, 678], "q = (0, 0, 3/2)": [132, 132, 138, 138, 174, 197, 214, 214, 245, 245, 253, 260, 335, 335, 346, 363, 363, 384, 500, 500, 548, 548, 656, 689]}, "dispersion_cm-1": {"(ζ, 0, 0)": {"ζ = 0": [0, 0, 0, 149, 149, 199, 204, 230, 244, 249, 255, 280, 297, 330, 330, 409, 411, 428, 481, 481, 546, 555, 657, 678], "ζ = 3/8*": [90, 99, 130, 154, 162, 193, 194, 213, 235, 246, 275, 288, 290, 325, 342, 362, 399, 415, 496, 509, 542, 550, 647, 670], "ζ = 3/4": [85, 123, 141, 154, 172, 189, 202, 217, 232, 248, 254, 269, 308, 326, 345, 367, 378, 430, 501, 504, 548, 553, 644, 671], "ζ = 9/8*": [90, 102, 138, 152, 159, 200, 212, 219, 240, 245, 250, 272, 317, 326, 333, 371, 398, 402, 495, 509, 547, 550, 650, 679], "ζ = 3/2": [92, 94, 145, 152, 180, 188, 202, 216, 216, 233, 262, 262, 279, 279, 334, 418, 429, 457, 482, 547, 556, 560, 593, 635]}, "(ζ, ζ, 0)": {"ζ = 0": [0, 0, 0, 149, 149, 199, 204, 230, 244, 249, 255, 280, 297, 330, 330, 409, 411, 428, 481, 481, 546, 555, 657, 678], "ζ = 1/6*": [61, 97, 98, 154, 155, 198, 200, 221, 235, 240, 270, 289, 295, 328, 344, 371, 386, 430, 494, 501, 541, 553, 651, 672], "ζ = 1/4": [87, 129, 134, 158, 161, 185, 196, 201, 230, 249, 280, 283, 292, 332, 344, 345, 390, 435, 500, 505, 543, 554, 643, 666], "ζ = 1/3*": [111, 131, 136, 158, 169, 180, 192, 199, 225, 253, 265, 277, 290, 315, 326, 372, 411, 443, 498, 520, 544, 555, 630, 654], "ζ = 1/2": [92, 94, 145, 152, 180, 188, 202, 216, 216, 233, 262, 262, 279, 279, 334, 418, 429, 457, 482, 547, 556, 560, 593, 635]}, "(0, 0, ζ)": {"ζ = 0": [0, 0, 0, 149, 149, 199, 199, 244, 244, 249, 249, 295, 297, 330, 330, 409, 409, 411, 481, 481, 555, 555, 657, 685], "ζ = 3/8*": [37, 37, 55, 151, 151, 201, 201, 241, 241, 250, 250, 294, 304, 329, 329, 403, 403, 408, 486, 486, 552, 552, 657, 685], "ζ = 3/4*": [74, 74, 105, 153, 153, 204, 204, 231, 239, 251, 251, 285, 322, 329, 329, 387, 387, 401, 496, 496, 548, 548, 656, 686], "ζ = 9/8*": [108, 108, 148, 150, 150, 210, 210, 214, 244, 249, 249, 271, 332, 332, 338, 371, 371, 390, 500, 500, 547, 547, 656, 688], "ζ = 3/2": [132, 132, 138, 138, 174, 197, 214, 214, 245, 245, 253, 260, 335, 335, 346, 363, 363, 384, 500, 500, 548, 548, 656, 689]}}, "density_of_states": {"bin_width_cm-1": 40, "percent_of_modes": [0, 1, 5, 10, 10, 11, 10, 8, 7, 5, 6, 1, 7, 10, 0, 2, 6, 0]}, "mean_frequency_cm-1": 326, "mean_frequency_by_element_cm-1": {"Ga": 259, "Cr": 344, "F": 335}, "debye_temperature_of_the_mean_frequency_K": 626, "widest_gap_cm-1": 33, "branch_groups": [{"branches": 18, "range_cm-1": [0, 457], "kinetic_energy_percent": {"F": 72, "Ga": 16, "Cr": 12}}, {"branches": 4, "range_cm-1": [481, 560], "kinetic_energy_percent": {"F": 82, "Cr": 16}}, {"branches": 2, "range_cm-1": [593, 689], "kinetic_energy_percent": {"F": 88}}], "zero_point_energy_meV_per_atom": 60.7, "vibrational_free_energy_meV_per_atom": {"50 K": 61, "100 K": 59, "200 K": 50, "298 K": 33, "600 K": -55, "1000 K": -230}, "vibrational_entropy_J_per_K_mol_atoms": {"50 K": 0.9, "100 K": 4.4, "200 K": 12.8, "298 K": 20.1, "600 K": 35.4, "1000 K": 47.7}, "isochoric_heat_capacity_J_per_K_mol_atoms": {"50 K": 2.4, "100 K": 8.2, "200 K": 16.1, "298 K": 19.9, "600 K": 23.4, "1000 K": 24.4}, "isochoric_specific_heat_at_298_K_J_per_g_K": 0.676, "mean_on_site_force_constant_N_per_m": {"Ga": 356, "Cr": 446, "F": 157}, "rms_displacement_along_one_axis_at_298_K_Å": {"Ga": 0.07, "Cr": 0.068, "F": 0.097}, "rms_displacement_along_one_axis_at_0_K_Å": {"Ga": 0.036, "Cr": 0.037, "F": 0.06}, "rms_displacement_by_axis_at_298_K_Å": {"Ga": {"c": 0.068, "perpendicular to c": 0.072}, "Cr": {"c": 0.065, "perpendicular to c": 0.069}, "F": {"c": 0.099, "perpendicular to c": 0.095}}}, "ground_state": {"method": "r²SCAN+U", "program": "dft", "energy_above_hull_meV_per_atom": 1, "magnetic_order": "ferromagnetic"}, "notes_on_the_results": {"notes": ["The zone's boundary is listed only where a wave doubles the cell. The softest mode there has 39% of its kinetic energy on F, 36% on Ga and 24% on Cr.", "The forces are those of its calculated ferromagnetic order at 0 K."]}, "run_times": {"this_property": ["r²SCAN+U single point, 11 runs (8 atoms, 128 k-points, spin-polarised): 9 to 25 s each on 4 vCPUs (AMD EPYC), summing to 3.8 min.", "r²SCAN+U single point, 80 runs (spin-polarised): from 9 s (16 atoms, 64 k-points) to 34 s (32 atoms, 32 k-points) on 16 vCPUs, summing to 26 min.", "PBEsol+U single point, 2 runs (8 atoms, spin-polarised): 7 s (100 k-points) and 12 s (432 k-points) on 4 vCPUs (AMD EPYC).", "PBEsol+U relaxation (8 atoms, 100 k-points, spin-polarised, 6 steps): 13 s on 4 vCPUs (AMD EPYC).", "PBEsol+U single point with band energies, 3 runs (8 atoms, 432 k-points, spin-polarised): from 11 s (bands at 24 k-points) to 21 s (bands at 146 k-points) on 4 vCPUs (AMD EPYC), summing to 44 s.", "PBEsol+U DFPT permittivity and Born charges with their ground state (8 atoms, 100 k-points, further k-points of its own for the field's response, spin-polarised): 10 s on 16 vCPUs (AMD EPYC).", "phonopy, phonon spectrum and thermal properties from given force constants (8 atoms): 4 s on 4 vCPUs (AMD EPYC).", "phonopy, phonon density of states from given force constants (8 atoms): 2 s on 4 vCPUs (AMD EPYC).", "phonopy, phonon dispersion from given force constants (8 atoms): 1 s on 4 vCPUs (AMD EPYC).", "Together these used 7.4 vCPU-hours."]}}